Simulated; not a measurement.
{"formula": "Pr3Ni6Ga2", "space_group": "Im-3m", "property": "magnetic ground state among collinear orders", "method": {"name": "r²SCAN", "program": "our DFT code", "known_error": "On metals of V to Ni other than oxides and halides in our tests, it told rightly whether a magnet has a net moment or is an antiferromagnet in 82 of 96, made strong magnets' net moments 14% too large on average, and gave moments to 13 of 22 that have no magnetic order. Its competing phases and elements may have used any of our builds. Put on one zero, their energies agreed within 0.13 meV per atom in nine of ten, but about one magnetic run in fifty ended in another state."}, "notes": ["The moments are spins alone, and a site's is that within a sphere whose radius is about 0.4 of its atom's shortest bond.", "The polarisation is averaged over about 0.1 eV.", "Pr is calculated as trivalent, with its 4f electrons held in the core, so their moment and levels are left out. Its PAW file is pslibrary's, regenerated with an added f projector that was set by agreement with VASP.", "This is the lowest state found from eight collinear starts."], "caution": "Some of these results are doubtful; see the notes after them.", "structure": {"cell": {"a": 9.048}, "sites": [["Pr", "12e", 0.2915, 0, 0], ["Ni", "24h", 0, 0.334, 0.334], ["Ga", "8c", 0.25, 0.25, 0.25]], "relaxed_in": "r²SCAN", "starting_structure": "a calculated one from the Materials Project"}, "values": {"magnetic_order_without_4f_moments": "ferromagnetic", "kind_of_order_is_decided_in_this_method": false, "net_moment_without_4f_moments_μB_per_formula_unit": 0.49, "magnetisation_without_4f_moments_T": 0.031, "site_moments_without_4f_moments_μB": {"Ni": 0.04}, "spin_polarisation_at_fermi_level_percent_without_4f_moments": 13}, "ground_state": {"method": "r²SCAN", "program": "our DFT code", "energy_above_hull_meV_per_atom": 26}, "notes_on_the_results": {"notes": ["Its moments are too faint for the states to be ranked, so the kind of order isn't decided.", "DFT often gives a metal weak moments, outside its 4f shells, that the real one lacks, so this one's may not be real. In the real crystal, ordered 4f spins can induce such weak moments, and set their order."]}}